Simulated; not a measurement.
{"step": "Si–F + H₂O → Si–OH + HF", "site": "a dangling bond on Si, backed by two Si and one O", "place": "0.4 Å into the Si from interface 1, the upper (001) face of Si under HfO₂", "stack": "HfO₂ on Si(001)", "series": ["water at one passivated site (at H113, a dangling bond on Si, backed by two Si and one O) in a stack of HfO₂ on Si(001), by the passivant", "the step X–F + H₂O → X–OH + HF (X is the site's own atom), at the dangling bonds in a stack of HfO₂ on Si(001)"], "model": "The clean cell has 237 atoms and is 10.9 × 10.9 Å in the plane. It repeats 17 Å of Si and 14 Å of amorphous HfO₂, with no vacuum. The cell is a periodic stack of 17 Å of Si(001), at its own r²SCAN lattice in the plane, and 14 Å of amorphous HfO₂, of about 10.0 g/cm³. The channel's two faces have 24 Si–O and 4 Si–H bonds, and 2 Si–Si between their own atoms. The film has just enough oxygen to close every shell. The learned potentials NEP89 and PET-MAD melted the film and cooled it over about 160 ps, with restraints that kept the faces' chosen bonds, the layers and a small dipole, and kept it from crystallising. It was chosen from several such quenches for a clean gap and a weak field in the channel, in r²SCAN. r²SCAN made and undid 24 defects in it, to let it settle, and relaxed its atoms and its period. A real interface has many local structures, and this is only one model.", "method": "Plane-wave PAW DFT in our DFT code, with waves that fade out about a cutoff of 510 eV and end at 561, the one k-point (¼, ¼, ¼) and 0.01 eV of Gaussian smearing. A model of springs sketched routes for this step, with its possible partners and the sides from which they meet. PET-MAD and another learned potential followed those, and proposed 7 routes. The meta-GGA r²SCAN took a single point at each one's top, and relaxed the ends of the lowest 5, with all atoms free in a fixed lattice. It ran a climbing-image nudged elastic band of five inner images on 3 of them, and the one with about the lowest top is given, with a preference for the named bonds and for low ends. The screened hybrid HSE06 then relaxed that route's ends and band again. The values in the double range-separated hybrid HISS are single points on HSE06's structures. The values in r²SCAN+rVV10 and the GGA RPBE are single points on r²SCAN's structures. The periodic images of each stage's fitted dipole are removed by this study's own model of layered dielectrics. Every functional's start, top and end were solved with a search for lower electronic states. This is one step at one site of one model, and another mechanism can be lower. The energies have no vibrations, tunnelling or temperature.", "known_errors": "Against 10 measured activation energies of H₂'s reaction with dangling bonds and of the H's loss, with zero-point terms, HSE06 was 0.35 eV off on average (16% of their size). That missed our marks, but beat predicting no change between like cases. The others' mean misses were: HISS 0.36 eV (17%), r²SCAN 0.39 eV (18%). At the Si and Ge of a channel, its barriers counted from H₂ in the gas were on average 0.33 eV too low (21%), and its energies to free an H atom 0.48 eV too high (18%). Some of the measured barriers count from H₂ dissolved in the oxide, which could move that first error by 0.1 eV (6%) either way. Those are all in Si, SiGe, SiC or SiO₂, and no other material's, passivant's or step's energy was checked. In 162 cases drawn at random, a wider search from another seed found a top over 0.1 eV lower in r²SCAN for 11, by up to 1.05 eV (65% of its barrier). In 124 cases, VASP's r²SCAN barrier on the same structures differed by 0.01 eV on average (0.9%). A site alone was relaxed once from the clean stack's structure, with no search for lower forms. ", "notes": ["In HSE06 and r²SCAN the program warned that an end may lie above its minimum, which would make the barrier from it too low.", "In HSE06 the path from the end has to climb at least 0.51 eV out of a well past the top, which is more than its barrier. So no rate is given that way.", "In HSE06 the path passes a well of at least 0.51 eV, so it is more than one step, and only one of its tops was climbed.", "In r²SCAN the path passes a well of at least 0.20 eV, so it is more than one step, and only one of its tops was climbed."], "conventions": "The reaction energy is the end's less the start's. Each is this route's own local minimum, with the reactants or the products side by side, and their lowest form can lie well under it. Atoms keep their numbers in the clean stack, but for added ones and the site's own H, which follow those, and z runs across the layers. Each near atom is given in one periodic image, so a bond may cross the cell's edge. An IAO charge is an atom's charge in our DFT code's intrinsic atomic orbitals.", "bonds_in_HSE06": {"broken": ["Si102–F238", "Hf163–O239", "O239–H241"], "formed": ["Si102–O239", "O114–Hf163", "Hf163–O195", "F238–H241"]}, "barrier_eV": {"HSE06": 0.74, "HISS": 0.83, "r²SCAN": 0.73, "r²SCAN+rVV10": 0.69, "RPBE": 0.57}, "reverse_barrier_eV": {"HSE06": 0.06, "HISS": 0.05, "r²SCAN": 0.05, "r²SCAN+rVV10": 0.05, "RPBE": 0.06}, "reaction_energy_eV": {"HSE06": 0.68, "HISS": 0.78, "r²SCAN": 0.67, "r²SCAN+rVV10": 0.64, "RPBE": 0.5}, "eV over the neutral passivated site alone and H₂O in the gas": {"start": {"HSE06": 0.13, "HISS": -0.01, "r²SCAN": -0.07, "r²SCAN+rVV10": -0.28, "RPBE": 0.89}, "top": {"HSE06": 0.87, "HISS": 0.82, "r²SCAN": 0.65, "r²SCAN+rVV10": 0.4, "RPBE": 1.46}, "end": {"HSE06": 0.82, "HISS": 0.77, "r²SCAN": 0.6, "r²SCAN+rVV10": 0.35, "RPBE": 1.39}}, "agreement_of_the_functionals": {"spread_of_the_barrier": "0.26 eV, or 35% of HSE06's barrier", "all_give_the_reaction_energy_one_sign": true}, "paths": {"HSE06": {"distance_along_it_angstrom": [0.0, 2.33, 6.43, 9.26, 11.86, 14.28, 14.75], "uncorrected_energy_eV": [0.0, 0.02, 0.67, 0.24, 0.16, 0.75, 0.69], "lengths_angstrom": {"Si102–F238": [1.62, 1.62, 1.64, 2.8, 3.25, 2.54, 2.49], "Si102–O239": [3.35, 3.47, 2.47, 1.64, 1.65, 1.65, 1.64], "O114–Hf163": [3.24, 3.12, 2.46, 2.44, 2.4, 2.41, 2.41], "Hf163–O195": [2.95, 3.1, 2.19, 2.16, 2.25, 2.19, 2.19], "Hf163–O239": [2.24, 2.24, 2.4, 3.47, 3.75, 3.3, 3.2], "F238–H241": [1.66, 3.26, 1.8, 1.51, 1.15, 0.94, 0.98], "O239–H241": [0.96, 0.98, 0.97, 0.99, 1.11, 1.99, 2.42]}}, "r²SCAN": {"distance_along_it_angstrom": [0.0, 0.92, 3.98, 7.51, 10.31, 12.75, 13.21], "uncorrected_energy_eV": [0.0, -0.04, 0.42, 0.34, 0.22, 0.73, 0.68], "lengths_angstrom": {"Si102–F238": [1.62, 1.62, 1.63, 1.78, 3.27, 2.54, 2.49], "Si102–O239": [3.33, 3.55, 3.05, 1.7, 1.68, 1.66, 1.65], "O114–Hf163": [3.09, 2.73, 2.95, 2.35, 2.39, 2.37, 2.36], "Hf163–O195": [3.0, 3.19, 2.26, 2.17, 2.26, 2.19, 2.2], "Hf163–O239": [2.25, 2.33, 2.23, 3.03, 3.72, 3.26, 3.16], "F238–H241": [1.71, 1.74, 2.31, 2.49, 1.12, 0.95, 0.99], "O239–H241": [0.97, 0.97, 0.96, 0.97, 1.15, 1.99, 2.41]}}}, "hydrogen's_vibrations_in_r²SCAN": {"moving_atoms_with_all_others_held": ["H241"], "harmonic_modes_per_cm": {"start": [642, 1046, 3572], "top": ["358i", 544, 3512], "end": [813, 1030, 2658]}, "zero_point_energy_to_add_eV": {"barrier": {"H": -0.075, "D": -0.053}, "reverse_barrier": {"H": -0.028, "D": -0.02}, "reaction_energy": {"H": -0.047, "D": -0.033}}}, "rates": {"about": "Estimates as (kT/h) exp(−barrier/kT), with any zero-point term above, and with no entropy or tunnelling. They are for atoms that already lie as at that end, so the supply of a reactant isn't in them. A barrier under 0.15 eV has none, nor has a path with no top between its ends, or an end that is held or that lies over a dip. The isotope ratio is from the harmonic partition functions of the modes above. An error of 0.1 eV is a factor of 18 at 125 °C, and of 6 at 400 °C.", "forward at 125 °C": {"log10_per_second": {"HSE06": 4.5, "HISS": 3.4, "r²SCAN": 4.6, "r²SCAN+rVV10": 5.1, "RPBE": 6.7}, "spread_in_decades": 3.3, "rate_over_that_with_D_for_every_moving_H": 1.9}, "forward at 400 °C": {"log10_per_second": {"HSE06": 8.2, "HISS": 7.5, "r²SCAN": 8.2, "r²SCAN+rVV10": 8.5, "RPBE": 9.4}, "spread_in_decades": 1.9, "rate_over_that_with_D_for_every_moving_H": 1.6}}, "electrons_in_HSE06": {"gap of Si, eV": 1.13, "start": {"iao_charges": {"F238": -0.52, "O239": -0.69, "H240": 0.4, "H241": 0.39, "Si102": 1.08}}, "top": {"iao_charges": {"F238": -0.47, "O239": -0.83, "H240": 0.38, "H241": 0.47, "Si102": 1.05}}, "end": {"iao_charges": {"F238": -0.5, "O239": -0.83, "H240": 0.38, "H241": 0.44, "Si102": 1.06}}}, "ends_in_HSE06": {"start": [{"atom": "F238", "bonds_angstrom": {"Si102": 1.624}}, {"atom": "O239", "bonds_angstrom": {"H241": 0.965, "H240": 0.985, "Hf163": 2.238}, "bond_angles_degrees": [112.7, 118.9, 119.1]}, {"atom": "H240", "bonds_angstrom": {"O239": 0.985}}, {"atom": "H241", "bonds_angstrom": {"O239": 0.965}}, {"atom": "Si102", "bonds_angstrom": {"F238": 1.624, "O107": 1.647, "Si94": 2.334, "Si93": 2.362}, "bond_angles_degrees": [101.3, 105.5, 109.3, 110.1, 114.5, 114.9]}], "end": [{"atom": "F238", "bonds_angstrom": {"H241": 0.976}}, {"atom": "O239", "bonds_angstrom": {"H240": 0.973, "Si102": 1.643}, "bond_angles_degrees": [110.5]}, {"atom": "H240", "bonds_angstrom": {"O239": 0.973}}, {"atom": "H241", "bonds_angstrom": {"F238": 0.976}}, {"atom": "Si102", "bonds_angstrom": {"O239": 1.643, "O107": 1.671, "Si93": 2.344, "Si94": 2.385}, "bond_angles_degrees": [102.0, 105.8, 106.7, 107.5, 115.1, 120.1]}]}, "near_atoms_in_HSE06_angstrom": {"start": {"H241": [-1.41, 0.22, 0.79], "F238": [-0.97, -1.34, 0.46], "O110": [1.45, 1.13, 0.84], "O239": [-2.03, 0.87, 1.15], "Si99": [1.72, 1.66, -0.65], "Si102": [-1.9, -1.89, -0.76], "H240": [-1.91, 1.76, 0.76], "Hf146": [0.82, 0.76, 2.69], "O227": [1.09, -1.29, 2.54], "Si89": [2.65, -0.11, -1.88], "Si96": [-0.05, 2.6, -1.93], "O195": [-0.31, 2.33, 2.6], "Si94": [-0.3, -2.9, -2.12], "Si93": [-3.03, -0.07, -1.75], "Si81": [1.21, -1.45, -3.22], "O199": [-0.85, -0.2, 3.48], "Si88": [-1.56, 1.21, -3.13], "O108": [1.1, -3.68, 0.7], "O107": [-2.87, -3.04, -0.09], "Hf163": [-2.66, 0.69, 3.29], "O114": [-4.33, 2.08, 0.9], "O115": [-2.25, 3.39, 0.26], "O139": [-1.41, -3.15, 2.66], "Si104": [-1.34, 4.16, -0.81], "Si103": [-4.62, 1.19, -0.39], "O177": [-3.54, -1.12, 2.82], "Hf185": [-0.27, -2.05, 4.14], "Hf236": [-0.3, -4.69, 2.01], "O191": [-2.79, 2.79, 3.21], "Hf154": [-3.58, 3.88, 1.77], "Si101": [-3.99, -4.18, -0.56], "Hf166": [-3.21, -3.29, 3.62]}, "top, those over 0.1 Å from the start": {"H241": [0.0, 0.0, 0.0], "F238": [-0.13, -0.08, -0.93], "O110": [1.24, 1.21, 0.87], "O239": [-1.41, -1.13, 0.83], "Si99": [1.7, 1.76, -0.6], "Si102": [-1.96, -1.81, -0.58], "H240": [-1.46, -1.77, 1.57], "Hf146": [0.58, 0.71, 2.71], "Si89": [2.68, -0.01, -1.81], "O195": [-0.95, 2.0, 2.58], "Si94": [-0.33, -2.81, -1.99], "Si81": [1.22, -1.41, -3.13], "O199": [-0.99, -0.35, 3.5], "O107": [-2.96, -3.02, -0.04], "Hf163": [-2.69, 0.8, 3.18], "O114": [-3.83, 1.63, 1.22], "O115": [-2.54, 3.53, 0.04], "Si104": [-1.43, 4.23, -0.87], "Si103": [-4.42, 1.07, -0.21], "Hf236": [-0.31, -4.79, 2.03], "O191": [-3.01, 2.97, 3.43], "Hf166": [-3.28, -3.26, 3.54]}, "end, those over 0.1 Å from the start": {"H241": [0.26, 0.26, -0.03], "F238": [-0.13, -0.11, -0.85], "O110": [1.18, 1.15, 0.8], "O239": [-1.49, -1.12, 0.9], "Si99": [1.73, 1.79, -0.63], "Si102": [-1.95, -1.78, -0.54], "H240": [-1.56, -1.77, 1.61], "Hf146": [0.56, 0.68, 2.69], "Si89": [2.7, 0.0, -1.82], "O195": [-0.95, 1.98, 2.58], "Si94": [-0.33, -2.79, -1.96], "Si81": [1.22, -1.4, -3.12], "O199": [-0.99, -0.36, 3.52], "Hf163": [-2.69, 0.79, 3.17], "O114": [-3.82, 1.63, 1.22], "O115": [-2.54, 3.53, 0.03], "Si104": [-1.42, 4.22, -0.88], "Si103": [-4.42, 1.07, -0.21], "Hf185": [-0.3, -2.15, 4.18], "Hf236": [-0.32, -4.8, 2.03], "O191": [-3.01, 2.96, 3.43], "Hf166": [-3.29, -3.27, 3.55]}}, "other_routes_in_r²SCAN": ["Its top lies 0.07 eV under the given one's, and in it O239–H240 also breaks, O239–H241 doesn't change as named, O177–H240 also forms and F238–H241 doesn't change as named.", "Its top lies 0.09 eV over the given one's."], "run_times": ["r²SCAN relaxation in our DFT code (237 atoms): 120 s on 16 vCPUs (AMD EPYC).", "r²SCAN single point with a search for lower states in our DFT code, 4 runs (237 to 240 atoms): 243 to 865 s each on 16 vCPUs (AMD EPYC, Intel Xeon).", "sketches of the reaction's routes from a model of springs: 6 s on 2 vCPUs (Intel Xeon).", "searches for saddles and their ends with a learned potential, and not DFT (240 atoms): 179 s on one shared H100.", "r²SCAN single point in our DFT code, 7 runs (240 atoms): 64 to 204 s each on 16 vCPUs (AMD EPYC, Intel Xeon).", "r²SCAN relaxation of a reaction's end in our DFT code, 13 runs (237 to 240 atoms): 157 to 639 s each on 16 vCPUs (AMD EPYC, AMD EPYC 9755, Intel Xeon, Intel Xeon 6975P-C).", "search of the reaction's routes with the learned potential PET-MAD (240 atoms): 965 s on 16 vCPUs (AMD EPYC).", "r²SCAN elastic band in our DFT code, 3 runs (240 atoms): 2,820 to 6,480 s each on 16 vCPUs (Intel Xeon).", "r²SCAN single point with a search for lower states in our DFT code (237 atoms): 17 s on one H100.", "HSE06 relaxation in our DFT code (237 atoms): 712 s on 16 vCPUs (AMD EPYC).", "HSE06 single point with a search for lower states in our DFT code (237 atoms): 1,194 s on 32 vCPUs (AMD EPYC).", "HSE06 relaxation of a reaction's end in our DFT code, 3 runs (237 to 240 atoms): 803 to 1,029 s each on 16 vCPUs (Intel Xeon).", "HSE06 elastic band in our DFT code (240 atoms): 6,600 s on 32 vCPUs (AMD EPYC).", "HSE06 single point with a search for lower states in our DFT code, 4 runs (237 to 240 atoms): 63 to 64 s each on one H100.", "HISS single point with a search for lower states in our DFT code, 4 runs (237 to 240 atoms): 80 to 85 s each on one H100.", "HISS single point with a search for lower states in our DFT code (237 atoms): 1,365 s on 32 vCPUs (AMD EPYC).", "RPBE single point with a search for lower states in our DFT code, 4 runs (237 to 240 atoms): 145 to 451 s each on 16 vCPUs (AMD EPYC, Intel Xeon).", "RPBE single point with a search for lower states in our DFT code (237 atoms): 12 s on one H100.", "r²SCAN+rVV10 single point with a search for lower states in our DFT code, 4 runs (237 to 240 atoms): 191 to 256 s each on 16 vCPUs (AMD EPYC, Intel Xeon).", "r²SCAN+rVV10 single point with a search for lower states in our DFT code (237 atoms): 13 s on one H100.", "r²SCAN displacements of hydrogen in our DFT code, 3 runs (240 atoms): 245 to 429 s each on 16 vCPUs (AMD EPYC, Intel Xeon)."]}